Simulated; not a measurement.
{"step": "Si–H → bare Si + H in a nearby bond, in a cell of charge +1", "site": "a dangling bond on Si, backed by one Ge, one O and one Si", "place": "0.7 Å into the Si₀.₅Ge₀.₅ from interface 1, the upper (001) face of Si₀.₅Ge₀.₅ under SiO₂", "stack": "HfO₂/SiO₂ on Si₀.₅Ge₀.₅(001)", "series": ["H that leaves one passivated site, to end in a nearby bond (at H102, a dangling bond on Si, backed by one Ge, one O and one Si) in a stack of HfO₂/SiO₂ on Si₀.₅Ge₀.₅(001), by the charge", "the step X–H → bare X + H in a nearby bond, in a cell of charge +1 (X is the site's own atom), at the dangling bonds in a stack of HfO₂/SiO₂ on Si₀.₅Ge₀.₅(001)", "X–H → bare X + H in a nearby bond, in a cell of charge +1 (X is the site's own atom), at the dangling bond that H102 leaves in a stack of HfO₂/SiO₂ on Si(001), and in stacks of the same bonding, by the channel's share of Ge"], "model": "The clean cell has 289 atoms and is 10.9 × 10.9 Å in the plane. It repeats 16 Å of Si₀.₅Ge₀.₅, 6 Å of amorphous SiO₂, 10 Å of amorphous HfO₂ and 6 Å of amorphous SiO₂, with no vacuum. The cell is a periodic stack of 16 Å of Si₀.₅Ge₀.₅(001), at Si's r²SCAN lattice in the plane, and 10 Å of amorphous HfO₂, of about 9.5 g/cm³, with 6 Å of amorphous SiO₂ between them on each side. The alloy is ordered, and its outermost plane on each face is all Si. The channel's two faces have 24 Si–O and 4 Si–H bonds, and 2 Si–Si between their own atoms. The film has just enough oxygen to close every shell. The learned potentials NEP89 and PET-MAD melted the film and cooled it over about 160 ps, with restraints that kept the faces' chosen bonds, the layers and a small dipole, and kept it from crystallising. It was chosen from several such quenches for a clean gap and a weak field in the channel, in r²SCAN, as HfO₂/SiO₂ on Si(001), whose elements were then changed. r²SCAN made and undid 12 defects in it, to let it settle, and relaxed its atoms and its period. A real interface has many local structures, and this is only one model.", "method": "Plane-wave PAW DFT in our DFT code, with waves that fade out about a cutoff of 510 eV and end at 561, the one k-point (¼, ¼, ¼) and 0.01 eV of Gaussian smearing. A model of springs sketched routes for this step, with its possible partners and the sides from which they meet. A learned potential followed those, and proposed 4 routes. The meta-GGA r²SCAN took a single point at each one's top, and relaxed the ends of each, with all atoms free in a fixed lattice. It ran a climbing-image nudged elastic band of five inner images on 3 of them, and the one with about the lowest top is given, with a preference for the named bonds and for low ends. The screened hybrid HSE06 then relaxed that route's ends and band again. The values in the double range-separated hybrid HISS are single points on HSE06's structures. A charge's periodic images are removed by this study's own solution of Komsa and Pasquarello's model for layered dielectrics. A band edge is the bulk's in the same functional, lined up by the potential in its layer. Every functional's start, top and end were solved with a search for lower electronic states. This is one step at one site of one model, and another mechanism can be lower. The energies have no vibrations, tunnelling or temperature.", "known_errors": "Against 10 measured activation energies of H₂'s reaction with dangling bonds and of the H's loss, with zero-point terms, HSE06 was 0.35 eV off on average (16% of their size). That missed our marks, but beat predicting no change between like cases. The others' mean misses were: HISS 0.36 eV (17%), r²SCAN 0.39 eV (18%). At the Si and Ge of a channel, its barriers counted from H₂ in the gas were on average 0.33 eV too low (21%), and its energies to free an H atom 0.48 eV too high (18%). Some of the measured barriers count from H₂ dissolved in the oxide, which could move that first error by 0.1 eV (6%) either way. Those are all in Si, SiGe, SiC or SiO₂, and no other material's, passivant's or step's energy was checked. This stack's HSE06 barrier for holes from amorphous HfO₂ into amorphous SiO₂, as a mean over its interfaces, is 0.54 eV (53%) under the median of 2 laboratories' measurements. This stack's HSE06 barrier for electrons from Si₀.₅Ge₀.₅ into amorphous SiO₂, as a mean over its interfaces, is 0.75 eV (24%) under one laboratory's measurement. In 162 cases drawn at random, a wider search from another seed found a top over 0.1 eV lower in r²SCAN for 11, by up to 1.05 eV (65% of its barrier). In 124 cases, VASP's r²SCAN barrier on the same structures differed by 0.01 eV on average (0.9%).", "notes": ["In HSE06, HISS and r²SCAN the start has a hole in the stack's own bands, or on atoms further from the site. Its energy then may depend on this thin cell, so no barrier or reaction energy uses it."], "conventions": "The reaction energy is the end's less the start's. Each is this route's own local minimum, with the reactants or the products side by side, and their lowest form can lie well under it. Atoms keep their numbers in the clean stack, but for added ones and the site's own H, which follow those, and z runs across the layers. Each near atom is given in one periodic image, so a bond may cross the cell's edge. An IAO charge is an atom's charge in our DFT code's intrinsic atomic orbitals. This thin cell's gap is wider than the bulk's, so it can hold a carrier on atoms that it would leave in a thick layer.", "bonds_in_HSE06": {"broken": ["Si88–Si96", "Si91–H290"], "formed": ["Si88–H290", "Si96–H290"]}, "reverse_barrier_eV": {"HSE06": 0.81, "HISS": 0.94, "r²SCAN": 0.79}, "eV over the neutral passivated site alone and a hole at the valence edge of Si₀.₅Ge₀.₅": {"top": {"HSE06": 2.99, "HISS": 3.06, "r²SCAN": 3.09}, "end": {"HSE06": 2.18, "HISS": 2.13, "r²SCAN": 2.3}}, "paths": {"HSE06": {"distance_along_it_angstrom": [0.0, 0.84, 1.73, 2.17, 2.8, 3.8, 4.31], "uncorrected_energy_eV": [0.0, 0.27, 1.67, 2.18, 2.72, 1.98, 1.9], "lengths_angstrom": {"Si88–Si96": [2.38, 2.39, 2.43, 2.4, 2.61, 3.09, 3.09], "Si88–H290": [3.15, 2.82, 2.07, 1.77, 1.57, 1.62, 1.61], "Si91–H290": [1.48, 1.47, 1.48, 1.55, 1.95, 2.83, 3.08], "Si96–H290": [3.96, 3.29, 2.53, 2.5, 1.95, 1.59, 1.62]}}, "r²SCAN": {"distance_along_it_angstrom": [0.0, 0.62, 1.35, 1.91, 2.58, 3.39, 4.12], "uncorrected_energy_eV": [0.0, 0.12, 0.81, 1.99, 2.81, 2.19, 2.01], "lengths_angstrom": {"Si88–Si96": [2.38, 2.38, 2.41, 2.43, 2.61, 3.05, 3.1], "Si88–H290": [3.16, 2.95, 2.46, 1.96, 1.58, 1.62, 1.62], "Si91–H290": [1.48, 1.47, 1.47, 1.49, 1.97, 2.68, 3.09], "Si96–H290": [3.98, 3.54, 2.85, 2.46, 1.94, 1.6, 1.62]}}}, "hydrogen's_vibrations_in_r²SCAN": {"moving_atoms_with_all_others_held": ["H290"], "harmonic_modes_per_cm": {"start": [671, 789, 2203], "top": ["777i", 685, 1731], "end": [648, 867, 1827]}, "zero_point_energy_to_add_eV": {"barrier": {"H": -0.077, "D": -0.055}, "reverse_barrier": {"H": -0.057, "D": -0.041}, "reaction_energy": {"H": -0.02, "D": -0.014}}}, "rates": {"about": "Estimates as (kT/h) exp(−barrier/kT), with any zero-point term above, and with no entropy or tunnelling. They are for atoms that already lie as at that end, so the supply of a reactant isn't in them. A barrier under 0.15 eV has none, nor has a path with no top between its ends, or an end that is held or that lies over a dip. The isotope ratio is from the harmonic partition functions of the modes above. An error of 0.1 eV is a factor of 18 at 125 °C, and of 6 at 400 °C.", "reverse at 125 °C": {"log10_per_second": {"HSE06": 3.4, "HISS": 1.7, "r²SCAN": 3.6}, "spread_in_decades": 1.9, "rate_over_that_with_D_for_every_moving_H": 1.8}, "reverse at 400 °C": {"log10_per_second": {"HSE06": 7.5, "HISS": 6.5, "r²SCAN": 7.7}, "spread_in_decades": 1.2, "rate_over_that_with_D_for_every_moving_H": 1.5}}, "electrons_in_HSE06": {"gap of Si₀.₅Ge₀.₅, eV": 0.74, "start": {"iao_charges": {"H290": -0.1, "Si91": 0.7, "Si88": -0.16, "Si96": 1.12}, "hirshfeld_spins": {"Ge73": 0.02, "Ge34": 0.02, "Ge43": 0.02, "Ge59": 0.02}}, "top": {"iao_charges": {"H290": 0.02, "Si91": 0.6, "Si88": -0.01, "Si96": 1.16}, "hirshfeld_spins": {"Si91": 0.51, "Si88": 0.09}, "localised orbitals over the valence edge of Si₀.₅Ge₀.₅": [{"eV": 0.52, "spin": "down", "filling": 0.0, "largest_shares": {"Si91": 0.25, "Si88": 0.12, "H290": 0.09, "Si80": 0.06}}]}, "end": {"iao_charges": {"H290": -0.17, "Si91": 0.57, "Si88": 0.14, "Si96": 1.29}, "hirshfeld_spins": {"Si91": 0.53, "Si88": 0.1}, "localised orbitals over the valence edge of Si₀.₅Ge₀.₅": [{"eV": -0.98, "spin": "up", "filling": 1.0, "largest_shares": {"Si91": 0.2, "Ge81": 0.06, "Si88": 0.06, "Ge73": 0.05}}, {"eV": 0.5, "spin": "down", "filling": 0.0, "largest_shares": {"Si91": 0.28, "Si88": 0.16, "Ge81": 0.05, "H290": 0.05}}]}}, "ends_in_HSE06": {"start": [{"atom": "H290", "bonds_angstrom": {"Si91": 1.476}}, {"atom": "Si91", "bonds_angstrom": {"H290": 1.476, "O97": 1.657, "Si88": 2.327, "Ge81": 2.342}, "bond_angles_degrees": [107.4, 107.5, 107.6, 109.9, 111.6, 112.7]}, {"atom": "Si88", "bonds_angstrom": {"Si91": 2.327, "Si80": 2.356, "Si75": 2.358, "Si96": 2.38}, "bond_angles_degrees": [101.4, 104.7, 105.9, 110.4, 113.2, 119.5]}, {"atom": "Si96", "bonds_angstrom": {"O99": 1.625, "O107": 1.639, "Si88": 2.38, "Ge87": 2.462}, "bond_angles_degrees": [99.5, 103.4, 104.5, 106.8, 114.5, 126.0]}], "end": [{"atom": "H290", "bonds_angstrom": {"Si88": 1.615, "Si96": 1.619}, "bond_angles_degrees": [146.3]}, {"atom": "Si91", "bonds_angstrom": {"O97": 1.648, "Si88": 2.316, "Ge81": 2.349}, "bond_angles_degrees": [102.4, 108.6, 108.8]}, {"atom": "Si88", "bonds_angstrom": {"H290": 1.615, "Si91": 2.316, "Si75": 2.337, "Si80": 2.34}, "bond_angles_degrees": [95.4, 101.6, 106.4, 111.2, 118.5, 121.4]}, {"atom": "Si96", "bonds_angstrom": {"O99": 1.596, "O107": 1.61, "H290": 1.619, "Ge87": 2.445}, "bond_angles_degrees": [91.9, 101.5, 105.8, 106.0, 108.8, 137.4]}]}, "near_atoms_in_HSE06_angstrom": {"start": {"H290": [1.85, -0.91, 0.91], "Si88": [-0.1, 0.05, -1.37], "Si96": [-1.53, 1.06, 0.24], "Si91": [1.1, -1.55, -0.19], "O107": [-0.83, 1.29, 1.71], "O97": [0.02, -2.66, 0.38], "O99": [-2.73, 0.01, 0.53], "O129": [0.28, -0.86, 2.78], "Si175": [0.03, 0.72, 2.98], "Si75": [1.26, 1.42, -2.73], "Si80": [-1.49, -1.31, -2.71], "O205": [1.46, 1.47, 3.0], "Si94": [-1.1, -3.8, -0.04], "O100": [1.43, 3.5, 1.39], "Ge87": [-2.76, 2.75, -1.06], "Si95": [-3.95, -1.0, 0.13], "Ge81": [2.65, -2.69, -1.53], "Si217": [0.74, -2.28, 3.44], "O103": [3.6, 1.92, 1.46], "O272": [2.18, -2.79, 2.83], "Ge67": [2.69, 0.08, -4.11], "Ge70": [-0.17, -2.7, -4.13], "Si78": [-1.46, 4.06, -2.62], "Ge73": [1.25, -4.14, -2.82], "O101": [4.18, -3.47, 1.18], "Si90": [3.73, -4.26, -0.16], "Si119": [3.7, -3.4, 2.73]}, "top, those over 0.1 Å from the start": {"H290": [0.0, 0.0, 0.0], "Si88": [-0.11, 0.01, -1.57], "O97": [-0.07, -2.67, 0.3], "Si80": [-1.6, -1.4, -2.73]}, "end, those over 0.1 Å from the start": {"H290": [-0.58, 0.96, -0.63], "Si88": [0.08, -0.13, -1.63], "Si96": [-1.75, 1.26, 0.44], "O107": [-0.92, 1.34, 1.81], "O99": [-2.66, -0.05, 0.46], "Si75": [1.34, 1.43, -2.84], "Ge87": [-2.86, 2.81, -1.1]}}, "other_routes_in_r²SCAN": ["Its top lies 0.02 eV under the given one's.", "Its top lies 0.01 eV under the given one's."], "run_times": ["r²SCAN relaxation in our DFT code (289 atoms): 192 s on 16 vCPUs (AMD EPYC).", "r²SCAN single point with a search for lower states in our DFT code, 4 runs (289 atoms): 244 to 1,533 s each on 32 vCPUs (AMD EPYC, Intel Xeon).", "sketches of the reaction's routes from a model of springs: 5 s on 2 vCPUs (Intel Xeon).", "searches for saddles and their ends with a learned potential, and not DFT (289 atoms): 40 s on one shared H100.", "r²SCAN single point in our DFT code, 4 runs (289 atoms): 104 to 149 s each on 32 vCPUs (AMD EPYC, Intel Xeon).", "r²SCAN relaxation of a reaction's end in our DFT code, 8 runs (289 atoms): 186 to 334 s each on 32 vCPUs (AMD EPYC, Intel Xeon).", "r²SCAN elastic band in our DFT code, 3 runs (289 atoms): 144 to 214 s each on one H100.", "HSE06 relaxation in our DFT code (289 atoms): 46 s on one H200.", "HSE06 single point with a search for lower states in our DFT code (289 atoms): 80 s on one H200.", "HSE06 relaxation of a reaction's end in our DFT code, 2 runs (289 atoms): 1,431 to 3,009 s each on 32 vCPUs (AMD EPYC, Intel Xeon).", "HSE06 elastic band in our DFT code (289 atoms): 522 s on one H100.", "HSE06 single point with a search for lower states in our DFT code, 3 runs (289 atoms): 76 to 111 s each on one H100.", "HISS single point with a search for lower states in our DFT code, 3 runs (289 atoms): 89 to 130 s each on one H100.", "HISS single point with a search for lower states in our DFT code (289 atoms): 98 s on one H200.", "r²SCAN displacements of hydrogen in our DFT code, 3 runs (289 atoms): 360 to 1,119 s each on 32 vCPUs (AMD EPYC, Intel Xeon)."]}